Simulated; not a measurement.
{"formula": "LaIrGe2", "space_group": "Immm", "property": "orbital make-up of the electronic states", "method": {"name": "r²SCAN, with Löwdin's projections of the states", "program": "our DFT code", "known_error": "In our tests on 61 crystals, our DFT code and VASP agreed within 0.05 eV on a centre and 1 point on a share nine times in ten, but another choice of orbitals often changes a share by 10 to 60% of itself, and typically moves a centre by 0.1 eV, or by 0.3 for an early metal's d and 0.7 for a metal's p."}, "notes": ["Our DFT code projects the states on free atoms' orbitals, made orthogonal by Löwdin's method, and our own script averages over energy, so counts and shares are approximate.", "A shell's centre is the mean energy of the middle 80% of its filled states, over all its element's atoms, and its marks are the means around their 10% and 90% points. Its count includes its share of the bonds, so a formally empty shell has one too.", "Energies are from the Fermi level, and states are counted down to −12 eV, or −17 for La 5d, Ge 4s and Ge 4p. A shell may have gaps between its marks, so its centre is a mean and needn't be a level. Weight in a distant band can pull a mark far out, and the centre too.", "Densities of states are of both spins, and are converged to about 5%, except beside narrow peaks and in dips. Those at the Fermi level are averaged over about 0.1 eV, so beside a steep edge they take in its tail.", "The rest of the states lies in shells that aren't named, such as most elements' outer s, or in no orbital, as between the atoms. Most metals' empty p shells aren't projected on, so their neighbours' counts and shares take in part of that weight.", "The d shell of La is wide enough to take in part of the neighbours' states, so its weight in the filled states and at the Fermi level can be too high.", "The f shell of La is empty in the free atom, so its count is mixed in from other states, and its weight in the filled states and at the Fermi level depends much on the projection.", "These states are calculated without spin–orbit coupling, which would split Ir 5d."], "values": {"filled_shells": {"La 5d": {"electrons_per_atom": 2.2, "centre_eV": -2.79, "lower_mark_eV": -8.5, "upper_mark_eV": -0.5}, "La 4f": {"electrons_per_atom": 0.2, "centre_eV": -1.87, "lower_mark_eV": -5.3, "upper_mark_eV": -0.3}, "Ir 5d": {"electrons_per_atom": 8.0, "centre_eV": -2.79, "lower_mark_eV": -4.8, "upper_mark_eV": -1.1}, "Ge 4s": {"electrons_per_atom": 1.4, "centre_eV": -8.63, "lower_mark_eV": -10.4, "upper_mark_eV": -3.9}, "Ge 4p": {"electrons_per_atom": 2.7, "centre_eV": -3.04, "lower_mark_eV": -7.1, "upper_mark_eV": -0.6}}, "states_at_the_fermi_level_per_eV_per_atom": 0.42, "mean_states_per_eV_per_atom_in_ranges_from_the_fermi_level": {"−1.5 to 0 eV": 0.65, "−0.3 to 0 eV": 0.42, "0 to 0.3 eV": 0.33, "0 to 1.5 eV": 0.32}, "shares_at_the_fermi_level_percent": {"Ge 4p": 34, "La 5d": 28, "Ir 5d": 25, "La 4f": 4, "Ge 4s": 3, "the rest": 6}, "states_at_the_fermi_level_per_eV_per_atom_of_its_element": {"La 5d": 0.47, "La 4f": 0.073, "Ir 5d": 0.43, "Ge 4s": 0.022, "Ge 4p": 0.28}}, "structure": {"cell": {"a": 4.455, "b": 9.033, "c": 16.316}, "sites": [["La", "4g", 0, 0.2418, 0], ["La", "4i", 0, 0, 0.2082], ["Ir", "8l", 0, 0.2461, 0.3533], ["Ge", "4i", 0, 0, 0.4216], ["Ge", "4j", 0.5, 0, 0.0775], ["Ge", "8l", 0, 0.3442, 0.198]], "relaxed_in": "r²SCAN", "starting_structure": "a calculated one from the Alexandria database"}, "ground_state": {"method": "r²SCAN", "program": "our DFT code", "energy_above_hull_meV_per_atom": 28, "magnetic_order": "none"}, "notes_on_the_results": {"notes": ["Within 1.5 eV of the Fermi level the density of states, per eV and atom and averaged over about 0.1 eV, is highest (0.87) at −0.65 eV. Within 1.5 eV of the Fermi level it is lowest (0.27) at +1.15 eV.", "The remaining notes are on the crystal's structure and ground state.", "The crystal lies 28 meV per atom above another structure of this formula, one built by analogy with a form of LaRhGe₂, in space group Cmcm."]}, "run_times": {"this_property": ["Our DFT code, r²SCAN single point with density of states (16 atoms, 8×8×8 k-mesh, 15×15×15 k-mesh for the density of states): 3.6 min on 16 vCPUs (Intel Xeon)."]}}